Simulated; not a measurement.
{"material": "amorphous Ti₀.₈Zr₀.₂O₂ on GaN", "family": "amorphous insulators on GaN and silicon carbide", "design": {"channel": "GaN", "host": "Ti", "guest": "Zr", "share": 0.2, "nitrogen": 0}, "what": "one cell of amorphous Ti₀.₈Zr₀.₂O₂", "formula": "Ti28Zr7O70", "method": "Quenched from the melt with the learned potential PET-MAD, which also gave the vibrations, and relaxed with its cell in r²SCAN (our DFT code). The gap with vibrations is from one snapshot, so its difference from the gap at rest is noisy. A gap is at Γ. It passes over one filled level for every 20 anions, and up to as many empty ones that are spread over fewer than ten atoms. The number of empty levels that are passed over is 0 in r²SCAN, 0 in HSE06, and in dielectric-dependent PBE0 0 at rest and 1 in the snapshot. So those four gaps may not all end on the same level. With no empty level passed over in each, and the same filled ones, the gaps would be 3.36, 4.55, 5.08 and 4.81 eV. Our DFT code is version 0.2.0, and VASP is version 6.6.1, in our patched build r10. PET-MAD gives forces in two ways, as the gradient of its energy and by a quicker direct prediction, which needn't agree with it. This cell was quenched with the gradient, and the glasses in the method's own check against measurements with the direct forces. The optical permittivity is from r²SCAN in VASP.", "check_against_measurements": {"summary": "Barriers for holes were compared with 18 photoemission values from three groups, mostly of simple oxides on GaN. A change of insulator within one group's values was 0.63 eV off, against 1.03 eV for predicting no change, but among the metal oxides alone it was hardly better than predicting no change. Barriers for electrons failed the same check (1.6 eV off, no better than no change), and oxynitrides, the interface's own dipole and the other properties are unchecked.", "properties": {"barrier for holes": {"bar": "missed, with an error in a change of 0.63 eV, where 0.5 was allowed and predicting no change gives 1.03", "least_change_taken_as_resolved": "0.65 eV"}}, "failed": {"barrier for electrons": "an error in a change of 1.63 eV, against a bar of 0.50 and 1.60 for predicting no change"}}, "known_limit": "Against 12 measured cases on GaN and SiC, ten of this method's conduction edges were within about 0.8 eV, as often high as low. MgO's was about 3 eV too low, and that of an oxide of Al and Ti 1.5 eV too high. So a change in the barrier for electrons between insulators was no better than predicting none.", "caveats": ["By our own rule, a cell is partly crystallised if its cations' strongest Bragg peak is over half a perfect crystal's. Glassy ones have 0.15 to 0.4 of it, and some lie between.", "The hybrid's gaps of these glasses can miss those of real films by about 2 eV either way. Silica's is 9.9 eV against a measured 8.9 (Afanas'ev and Stesmans, 2000), and MgO's barriers on GaN are 2.3 eV for holes and 0.1 for electrons, against a measured 1.2 and 2.8 (Supardan and colleagues, 2019)."], "quench_ps": 14.4, "partly_crystallised": false, "density_g_cm3": 3.602, "optical_permittivity_zz": 4.429, "gap_ev": {"r2scan": 3.357, "hse06": 4.55, "dielectric_dependent_pbe0": 5.085, "dielectric_dependent_pbe0_with_vibrations": 4.884}, "cations": {"Ti": {"anions_around": 5.25, "median_bond_angstrom": 1.913}, "Zr": {"anions_around": 6.429, "median_bond_angstrom": 2.13}}, "largest_force_left_ev_angstrom": 0.037, "structure_from_learned_potential": {"lattice_angstrom": [[11.289, 0.0, 0.0], [0.0, 11.289, 0.0], [0.0, 0.0, 11.289]], "sites_fractional": [["O", 0.9824, 0.0527, 0.0398], ["Ti", 0.7599, 0.1344, 0.7578], ["Ti", 0.173, 0.8798, 0.7881], ["O", 0.7412, 0.9198, 0.4396], ["Ti", 0.3945, 0.4493, 0.6621], ["O", 0.1155, 0.2544, 0.8679], ["O", 0.0075, 0.5948, 0.5334], ["Ti", 0.2918, 0.0936, 0.5253], ["O", 0.4799, 0.4272, 0.8095], ["O", 0.6397, 0.3625, 0.944], ["Ti", 0.6641, 0.8445, 0.5686], ["O", 0.8507, 0.8898, 0.1767], ["O", 0.2686, 0.7176, 0.4424], ["Ti", 0.2549, 0.6864, 0.0441], ["O", 0.3196, 0.9253, 0.7284], ["O", 0.7164, 0.8481, 0.0043], ["O", 0.7518, 0.6496, 0.2691], ["O", 0.2872, 0.9334, 0.4842], ["O", 0.9379, 0.7616, 0.3812], ["Ti", 0.1081, 0.1306, 0.9868], ["O", 0.5531, 0.181, 0.0275], ["O", 0.7764, 0.8088, 0.6699], ["Ti", 0.2996, 0.6095, 0.3002], ["O", 0.9425, 0.6948, 0.7793], ["O", 0.8329, 0.1669, 0.6124], ["O", 0.7638, 0.1091, 0.0627], ["O", 0.2902, 0.5507, 0.1446], ["Zr", 0.1529, 0.4399, 0.8856], ["O", 0.3049, 0.5613, 0.9188], ["O", 0.9614, 0.5045, 0.2414], ["O", 0.3655, 0.6066, 0.6433], ["Ti", 0.7943, 0.4037, 0.8826], ["Zr", 0.4956, 0.0231, 0.7398], ["Zr", 0.9184, 0.9267, 0.3382], ["O", 0.4561, 0.6714, 0.3058], ["O", 0.3898, 0.3578, 0.0032], ["O", 0.1696, 0.0383, 0.8657], ["O", 0.2777, 0.3518, 0.7627], ["Zr", 0.3489, 0.7955, 0.594], ["O", 0.1685, 0.5274, 0.3779], ["Ti", 0.8372, 0.9781, 0.0166], ["O", 0.1795, 0.1439, 0.6306], ["O", 0.3887, 0.7658, 0.0259], ["O", 0.327, 0.9893, 0.2604], ["O", 0.0746, 0.3005, 0.4246], ["O", 0.4353, 0.2393, 0.2101], ["Ti", 0.6973, 0.2561, 0.0674], ["Ti", 0.2357, 0.1927, 0.7733], ["O", 0.5353, 0.4304, 0.5859], ["O", 0.5088, 0.8755, 0.6209], ["Ti", 0.3765, 0.3898, 0.1746], ["Ti", 0.9405, 0.266, 0.5042], ["O", 0.8284, 0.254, 0.838], ["O", 0.5297, 0.9093, 0.8712], ["Ti", 0.9677, 0.4698, 0.0848], ["Zr", 0.8994, 0.5933, 0.3794], ["O", 0.6218, 0.4849, 0.3738], ["Ti", 0.4947, 0.2597, 0.9083], ["O", 0.2278, 0.7502, 0.2104], ["O", 0.3857, 0.1495, 0.8369], ["Ti", 0.9936, 0.6912, 0.933], ["Zr", 0.9248, 0.5282, 0.6852], ["O", 0.1575, 0.7766, 0.9191], ["O", 0.2727, 0.419, 0.5456], ["O", 0.8285, 0.3448, 0.4139], ["Ti", 0.2177, 0.3665, 0.3873], ["Ti", 0.236, 0.8769, 0.3242], ["O", 0.5981, 0.6978, 0.5219], ["O", 0.6048, 0.1694, 0.7915], ["Ti", 0.46, 0.5133, 0.943], ["O", 0.9525, 0.481, 0.8805], ["O", 0.3757, 0.4558, 0.3281], ["Ti", 0.3054, 0.154, 0.2322], ["Ti", 0.7439, 0.0813, 0.4971], ["O", 0.8896, 0.094, 0.4134], ["Ti", 0.5475, 0.7879, 0.9725], ["Ti", 0.5776, 0.5999, 0.2387], ["Ti", 0.8943, 0.8611, 0.7748], ["O", 0.2214, 0.1299, 0.0944], ["O", 0.4225, 0.1212, 0.6003], ["O", 0.8164, 0.0036, 0.8395], ["O", 0.2307, 0.3203, 0.2258], ["Ti", 0.6357, 0.545, 0.5292], ["O", 0.9564, 0.3621, 0.6251], ["O", 0.6748, 0.2937, 0.2192], ["Ti", 0.7726, 0.7457, 0.1283], ["O", 0.7596, 0.4909, 0.7543], ["O", 0.2835, 0.1936, 0.3989], ["O", 0.0258, 0.9165, 0.7139], ["O", 0.1906, 0.7548, 0.6678], ["Ti", 0.6771, 0.3247, 0.3696], ["O", 0.8739, 0.6456, 0.0468], ["O", 0.6697, 0.0177, 0.6373], ["O", 0.08, 0.3679, 0.0485], ["O", 0.1142, 0.5231, 0.7277], ["O", 0.6375, 0.1846, 0.4403], ["O", 0.0931, 0.9454, 0.3226], ["O", 0.5507, 0.6457, 0.9009], ["Zr", 0.1809, 0.5851, 0.5637], ["O", 0.9382, 0.8455, 0.9386], ["O", 0.6063, 0.7196, 0.127], ["O", 0.5172, 0.5003, 0.1241], ["O", 0.7953, 0.5511, 0.5315], ["O", 0.8296, 0.3787, 0.0544], ["O", 0.0965, 0.5886, 0.015]]}, "structure_after_r2scan": {"lattice_angstrom": [[11.563, -0.136, -0.13], [-0.136, 10.946, 0.002], [-0.13, 0.002, 11.288]], "sites_fractional": [["O", 0.979, 0.0658, 0.0361], ["Ti", 0.7542, 0.1341, 0.7524], ["Ti", 0.1727, 0.8864, 0.7924], ["O", 0.7307, 0.9114, 0.4454], ["Ti", 0.3903, 0.4459, 0.6639], ["O", 0.107, 0.2545, 0.845], ["O", 0.0135, 0.5897, 0.5209], ["Ti", 0.2994, 0.0985, 0.526], ["O", 0.4752, 0.4394, 0.8168], ["O", 0.6443, 0.3683, 0.9394], ["Ti", 0.6603, 0.8403, 0.5791], ["O", 0.8552, 0.8871, 0.1741], ["O", 0.269, 0.7182, 0.4421], ["Ti", 0.2539, 0.6878, 0.0457], ["O", 0.3204, 0.9307, 0.7348], ["O", 0.723, 0.8404, 0.9995], ["O", 0.7572, 0.6285, 0.2598], ["O", 0.29, 0.9356, 0.4852], ["O", 0.9263, 0.756, 0.3811], ["Ti", 0.097, 0.1599, 0.991], ["O", 0.5544, 0.1851, 0.028], ["O", 0.7775, 0.8157, 0.6769], ["Ti", 0.3081, 0.6109, 0.3026], ["O", 0.9455, 0.6967, 0.7742], ["O", 0.8264, 0.168, 0.6082], ["O", 0.7623, 0.1084, 0.0654], ["O", 0.2956, 0.549, 0.1441], ["Zr", 0.1487, 0.4389, 0.8711], ["O", 0.2952, 0.5629, 0.916], ["O", 0.9697, 0.4937, 0.2323], ["O", 0.3598, 0.6071, 0.6453], ["Ti", 0.7898, 0.4115, 0.873], ["Zr", 0.4944, 0.0239, 0.744], ["Zr", 0.92, 0.9244, 0.3388], ["O", 0.4602, 0.6763, 0.3154], ["O", 0.3993, 0.3631, 0.0079], ["O", 0.1704, 0.0452, 0.8688], ["O", 0.278, 0.3538, 0.7685], ["Zr", 0.3439, 0.798, 0.6017], ["O", 0.1744, 0.525, 0.3723], ["Ti", 0.8393, 0.9811, 0.0148], ["O", 0.1879, 0.1404, 0.6292], ["O", 0.3916, 0.7571, 0.0296], ["O", 0.3193, 0.984, 0.2582], ["O", 0.0736, 0.292, 0.4215], ["O", 0.4315, 0.2333, 0.2081], ["Ti", 0.6969, 0.2599, 0.0648], ["Ti", 0.2357, 0.1829, 0.7761], ["O", 0.5277, 0.4213, 0.5964], ["O", 0.5063, 0.8686, 0.6291], ["Ti", 0.381, 0.3908, 0.1789], ["Ti", 0.9386, 0.2621, 0.4924], ["O", 0.8251, 0.2631, 0.8289], ["O", 0.5308, 0.9162, 0.8827], ["Ti", 0.9716, 0.4589, 0.0794], ["Zr", 0.8977, 0.5771, 0.3729], ["O", 0.6249, 0.4822, 0.396], ["Ti", 0.4979, 0.2674, 0.907], ["O", 0.2277, 0.7478, 0.2109], ["O", 0.3902, 0.1534, 0.8378], ["Ti", 0.9914, 0.6854, 0.9309], ["Zr", 0.9256, 0.5297, 0.6707], ["O", 0.1565, 0.7775, 0.9225], ["O", 0.2682, 0.4133, 0.5457], ["O", 0.8393, 0.357, 0.3993], ["Ti", 0.2168, 0.3611, 0.3838], ["Ti", 0.2304, 0.8738, 0.3286], ["O", 0.606, 0.6783, 0.5577], ["O", 0.6061, 0.1726, 0.7939], ["Ti", 0.4468, 0.5248, 0.9492], ["O", 0.9447, 0.4851, 0.8693], ["O", 0.3773, 0.4534, 0.3336], ["Ti", 0.3, 0.1513, 0.2272], ["Ti", 0.7376, 0.0782, 0.4948], ["O", 0.884, 0.093, 0.4144], ["Ti", 0.5523, 0.7922, 0.9852], ["Ti", 0.582, 0.6022, 0.2538], ["Ti", 0.9006, 0.8662, 0.7754], ["O", 0.2166, 0.1328, 0.0871], ["O", 0.4296, 0.1272, 0.6005], ["O", 0.8184, 0.0084, 0.8397], ["O", 0.2323, 0.3204, 0.2216], ["Ti", 0.653, 0.5286, 0.5764], ["O", 0.953, 0.3596, 0.6174], ["O", 0.6709, 0.3162, 0.2102], ["Ti", 0.7756, 0.7403, 0.1259], ["O", 0.7467, 0.4929, 0.7298], ["O", 0.2854, 0.1938, 0.3951], ["O", 0.0294, 0.9241, 0.7155], ["O", 0.1878, 0.757, 0.6676], ["Ti", 0.6841, 0.3333, 0.3638], ["O", 0.8773, 0.6391, 0.0435], ["O", 0.6629, 0.0204, 0.637], ["O", 0.071, 0.338, 0.0367], ["O", 0.1101, 0.5223, 0.7198], ["O", 0.6419, 0.187, 0.4305], ["O", 0.0898, 0.942, 0.3263], ["O", 0.5576, 0.6493, 0.9131], ["Zr", 0.1814, 0.5815, 0.5577], ["O", 0.9404, 0.8459, 0.9384], ["O", 0.6115, 0.7349, 0.1455], ["O", 0.5182, 0.5079, 0.1372], ["O", 0.805, 0.554, 0.5267], ["O", 0.8318, 0.3777, 0.0435], ["O", 0.0941, 0.5763, 0.0108]]}, "run_times": ["r²SCAN and HSE06 on the channel's crystal in our DFT code (4 atoms): 11 s on 16 vCPUs (Intel Xeon).", "melt and quench of the insulator on the channel with PET-MAD, 10 runs (282 atoms): 543 to 1,715 s each on 16 vCPUs (AMD EPYC, Intel Xeon).", "r²SCAN relaxation of the stack in our DFT code, 10 runs (372 atoms): 385 to 1,401 s each on 16 vCPUs (Intel Xeon).", "melt, quench and vibrations of the glass with PET-MAD, on its energy's gradient, 6 runs (105 atoms): 2,030 to 4,147 s each on 4 vCPUs (AMD EPYC, Intel Xeon).", "r²SCAN relaxation of the glass in our DFT code, 6 runs (105 atoms): 152 to 513 s each on 16 vCPUs (AMD EPYC, Intel Xeon).", "levels of the glass in our DFT code, once with HSE06 and twice with dielectric-dependent PBE0, 6 runs (105 atoms): 256 to 334 s each on 16 vCPUs (AMD EPYC)."]}